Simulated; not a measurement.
{"formula": "BiMgRuO6", "space_group": "P-31c", "property": "orbital make-up of the electronic states", "method": {"name": "r²SCAN, with Löwdin's projections of the states", "program": "our DFT code", "known_error": "In our tests on 61 crystals, our DFT code and VASP agreed within 0.05 eV on a centre and 1 point on a share nine times in ten, but another choice of orbitals often changes a share by 10 to 60% of itself, and typically moves a centre by 0.1 eV, or by 0.3 for an early metal's d and 0.7 for a metal's p."}, "notes": ["Our DFT code projects the states on free atoms' orbitals, made orthogonal by Löwdin's method, and our own script averages over energy, so counts and shares are approximate.", "A shell's centre is the mean energy of the middle 80% of its filled states, over all its element's atoms, and its marks are the means around their 10% and 90% points. Its count includes its share of the bonds, so a formally empty shell has one too.", "What a shell has below the lowest energy that is counted, as in the 2s bands of N, O and F, is left out, so its count can be short.", "Energies are from the valence-band top, and states are counted down to −12 eV, or −17 for Bi 6s. A shell may have gaps between its marks, so its centre is a mean and needn't be a level. Weight in a distant band can pull a mark far out, and the centre too.", "The shares of the highest filled and the lowest empty state are means over any states that are degenerate with them. Those within 0.3 eV can differ, since a flatter band nearby can outweigh that state.", "The rest of the states lies in shells that aren't named, such as most elements' outer s, or in no orbital, as between the atoms. Most metals' empty p shells aren't projected on, so their neighbours' counts and shares take in part of that weight.", "These states are calculated without spin–orbit coupling, which would split Bi 6p.", "The remaining notes are on the crystal's structure and ground state.", "The magnetic orders were compared without spin–orbit coupling, which is strong on Ru, and can change which is lowest.", "r²SCAN can choose the wrong magnetic order, or give one to a crystal that really has none."], "caution": "The crystal's structure or ground state is in some doubt; see the notes after the results.", "structure": {"cell": {"a": 5.284, "c": 8.852}, "sites": [["Bi", "2c", "1/3", "2/3", 0.25], ["Mg", "2b", 0, 0, 0], ["Ru", "2d", "2/3", "1/3", 0.25], ["O", "12i", 0.0273, 0.3596, 0.629]], "relaxed_in": "r²SCAN", "starting_structure": "a calculated one from the Alexandria database"}, "values": {"filled_shells": {"Bi 6s": {"electrons_per_atom": 1.1, "centre_eV": -9.18, "lower_mark_eV": -9.7, "upper_mark_eV": -3.5}, "Bi 6p": {"electrons_per_atom": 1.1, "centre_eV": -4.8, "lower_mark_eV": -6.4, "upper_mark_eV": -2.3}, "Ru 4d": {"electrons_per_atom": 5.5, "centre_eV": -4.29, "lower_mark_eV": -6.3, "upper_mark_eV": -0.6}, "O 2p": {"electrons_per_atom": 4.9, "centre_eV": -3.05, "lower_mark_eV": -5.9, "upper_mark_eV": -1.0}}, "shares_within_0.3_eV_of_the_valence_band_top_percent": {"O 2p": 64, "Ru 4d": 32, "Bi 6p": 1, "Bi 6s": 1, "the rest": 2}, "shares_within_0.3_eV_of_the_conduction_band_bottom_percent": {"Ru 4d": 47, "O 2p": 41, "Bi 6s": 7, "Bi 6p": 1, "the rest": 3}, "shares_of_the_highest_filled_state_percent": {"O 2p": 63, "Ru 4d": 35, "Bi 6p": 1, "the rest": 2}, "shares_of_the_lowest_empty_state_percent": {"Ru 4d": 53, "O 2p": 33, "Bi 6s": 9, "Bi 6p": 1, "the rest": 4}}, "ground_state": {"method": "r²SCAN", "program": "our DFT code", "energy_above_hull_meV_per_atom": 80, "magnetic_order": "antiferromagnetic", "kind_of_order_is_decided_in_this_method": false}, "notes_on_the_results": {"notes": ["The remaining notes are on the crystal's structure and ground state.", "The magnetic order is undecided, since the states that were compared may fill their orbitals differently.", "The ground state's band edges weren't searched for again with spin–orbit coupling, so its gap with that may be too wide.", "Without a U, the gap in r²SCAN of a compound with moments on an open d shell can be several times too narrow."]}, "run_times": {"this_property": ["Our DFT code, r²SCAN single point with density of states (36 atoms, 96 k-points, 462-point k-mesh for the density of states, spin-polarised): 2.2 min on 16 vCPUs (AMD EPYC)."]}}